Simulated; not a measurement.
{"formula": "KBi4F13", "space_group": "I-4", "property": "point defect", "of": {"defect": "S on F's site", "site": ["F", "8g", 0.118, 0.7664, 0.2759]}, "method": {"name": "HSE06 supercell at one k-point, with the atoms held where r²SCAN left them after a search in PBEsol, and corrected for its size", "program": "VASP 6.6.1, with our DFT code for the band gap and the permittivities, and pydefect 0.10.1 for the correction"}, "notes": ["In such a compound of Bi, HSE06's gap may be too wide as well as too narrow, and the levels' depths err with it.", "The remaining notes are on the crystal's structure and ground state.", "Without spin–orbit coupling, the gap in r²SCAN of a compound of Pb, Bi or Po can be far wider than the real one, as it is in PbTe and Bi₂Te₃.", "With spin–orbit coupling a gap in r²SCAN is usually too narrow, so it needn't be nearer the real one than the gap without."], "caution": "Some of these results are doubtful; see the notes after them.", "structure": {"cell": {"a": 9.131, "c": 6.227}, "sites": [["K", "2a", 0, 0, 0], ["Bi", "8g", 0.0552, 0.2998, 0.5072], ["F", "2c", 0, 0.5, 0.25], ["F", "8g", 0.0636, 0.3579, 0.893], ["F", "8g", 0.0879, 0.8561, 0.6723], ["F", "8g", 0.118, 0.7664, 0.2759]], "relaxed_in": "r²SCAN", "starting_structure": "a guess, made by putting other elements into another crystal's structure, and relaxing or resizing it with learned potentials"}, "values": {"host_band_gap_eV": 6.61, "stable_charges": [3, -1], "further_charges_may_be_stable": true, "transition_levels": [{"charges": "+3/-1", "above_valence_band_eV": 2.84, "below_conduction_band_eV": 3.77}]}, "ground_state": {"method": "r²SCAN", "program": "our DFT code", "energy_above_hull_meV_per_atom": 0, "magnetic_order": "none"}, "notes_on_the_results": {"notes": ["Charges from +3 to −1 were calculated, in a supercell of 72 atoms whose images lie 11.1 Å apart. There, at one mean-value k-point, away from Γ, VASP relaxed 19 defect structures with PBEsol, and then, with r²SCAN, the best at each charge that the defect held. A relaxation stops, often at its first step in the second functional, once it is predicted to gain under 4 meV more in the first or 8 meV in the second, and that gain is counted. One that runs out of steps may have up to 50 meV left. The size correction (after Kumagai and Oba) uses a static permittivity of 19 to 31 by axis. Of three sites it is on the one that is lowest at a charge of −1, by 0.06 and 0.27 eV in PBEsol. Its other charges were started only there, and on another site its levels may differ. Of the four sites that F has, only three were calculated.", "VASP then ran HSE06 on five of the defect's structures and on the perfect cell, with the atoms held. Those are the states that were stable in r²SCAN or might become so, and the hybrid hasn't tested any other charge. The valence-band top is the perfect cell's highest level, moved by r²SCAN's step from its k-point to the true top, and the gap of 6.6 eV is HSE06's by our DFT code. These values leave out spin–orbit coupling, which narrows the ground state's gap by 0.80 eV.", "As the Fermi level rises through the gap, the defect's charge goes from +3 to −1. (+3/−1) lies 2.84 eV above the valence-band top and 3.77 eV below the conduction-band bottom. It takes more than one electron at once (negative U), and there the charge +2 lies 0.72 eV higher, +1 lies 0.56 eV higher and 0 lies 0.23 eV higher.", "Counting from the valence-band top, the study from r²SCAN's energies, in the same gap, has (+3/−1) at 2.72 eV.", "At a charge of −1, it has 3 Bi at 2.56 to 2.65 Å, 8 F at 2.80 to 3.10 Å and 1 K at 3.07 Å, where F had 3 Bi at 2.22 to 2.72 Å, 8 F at 2.62 to 3.12 Å and 1 K at 2.94 Å, and lies 0.3 Å off the site. At a charge of +3, it has 3 F at 1.62 to 1.89 Å, where F had 3 Bi at 2.22 to 2.72 Å, 2 F at 2.62 to 2.67 Å and 1 K at 2.94 Å (of which 1 K is now 3.86 Å away and 3 Bi are now 2.72 to 3.49 Å away), and lies 1.2 Å off the site, and one Bi atom has moved 1.5 Å away from the defect's site.", "No charge more positive than +3 was calculated, though it may reach one, so a level may be missing. Only the nearest neighbours are listed, so longer bonds may be left out."], "on_the_method": {"known_error": "Only two deep acceptors' levels were checked, which were 0.06 and 0.13 eV deeper than measured."}}, "run_times": {"this_property": ["Our DFT code, HSE06 single point with band energies (18 atoms, 3×3×3 k-mesh, bands at 3 k-points): 64 s on 16 vCPUs (Intel Xeon).", "Our DFT code, r²SCAN single point with band energies (18 atoms, 5×5×5 k-mesh, bands at 4 k-points): 26 s on 4 vCPUs (Intel Xeon).", "Our DFT code, r²SCAN DFPT Γ-point phonons, permittivity and Born charges with their ground state (18 atoms, 32 k-points, further k-points of its own for the field's response): 33 s on 16 vCPUs (AMD EPYC).", "pydefect, finite-size charge corrections, 24 runs: 2 to 3 s each on 4 vCPUs, summing to 56 s.", "Its runs, timed or not, include those on the perfect crystal, and the semilocal search for the defect's structures."]}}